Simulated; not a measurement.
{"formula": "Cu2MgSnTe4", "space_group": "I-4", "property": "Raman spectrum", "method": {"name": "harmonic modes at Γ, from force constants by displacements in r²SCAN+rVV10, and Born charges and Raman tensors by perturbation theory in r²SCAN, with Placzek's formula for a powder's areas at 532 nm and 300 K, off resonance", "program": "The DFT code, with our own scripts for the modes, their symmetries and their areas", "known_error": "In our tests on 40 insulators, half of 110 measured Raman lines were met within 1.4%, and nine in ten within 7%."}, "notes": ["Strongest means of largest area. Widths aren't calculated, and a narrow line may stand taller.", "Only a few kinds of bond are examined in naming a mode's motion, so it may also stretch others.", "Copper's filled 3d levels lie too high in r²SCAN, which often makes the gap far too narrow, so the electrons' response may be several times too large.", "Stability away from Γ wasn't calculated.", "The values leave out spin–orbit coupling.", "The remaining notes are on the crystal's structure and ground state.", "The ground state's two gaps alone don't show whether spin–orbit coupling has inverted the bands.", "r²SCAN+rVV10 puts Cu's and Ag's filled d levels too high, so such a compound's gap is typically 0.6 to 1.1 eV too narrow, and can close.", "With spin–orbit coupling a gap in r²SCAN+rVV10 is usually too narrow, unless the bands are inverted, so it needn't be nearer the real one than the gap without."], "caution": "Some of these results are doubtful; see the notes after them.", "structure": {"cell": {"a": 6.178, "c": 12.358}, "sites": [["Cu", "2a", 0, 0, 0], ["Cu", "2c", 0, 0.5, 0.25], ["Mg", "2b", 0, 0, 0.5], ["Sn", "2d", 0, 0.5, 0.75], ["Te", "8g", 0.2196, 0.2509, 0.1233]], "relaxed_in": "r²SCAN+rVV10", "starting_structure": "a calculated one from the Open Quantum Materials Database"}, "values": {"lines_allowed_by_symmetry": 15, "strongest_line_cm-1": null, "strongest_line_percent_of_area": null, "strongest_line_efficiency_1e-9_per_cm_per_sr": null, "total_efficiency_1e-9_per_cm_per_sr": null, "lines": [{"frequency_cm-1": 50, "symmetry": "E", "area_percent_of_strongest": null, "kinetic_energy_and_motion": "Te 61%, Cu 26%"}, {"frequency_cm-1": 67, "symmetry": "E", "area_percent_of_strongest": null, "kinetic_energy_and_motion": "Te 60%, Cu 21%, Sn 15%"}, {"frequency_cm-1": 67, "symmetry": "B", "area_percent_of_strongest": null, "kinetic_energy_and_motion": "Te 50%, Cu 24%, Sn 24%"}, {"frequency_cm-1": 73, "symmetry": "B", "area_percent_of_strongest": null, "kinetic_energy_and_motion": "Te 61%, Cu 27%"}, {"frequency_cm-1": 125, "symmetry": "A", "area_percent_of_strongest": null, "kinetic_energy_and_motion": "Te 100%"}, {"frequency_cm-1": 127, "symmetry": "A", "area_percent_of_strongest": null, "kinetic_energy_and_motion": "Te 100%"}, {"frequency_cm-1": 140, "symmetry": "A", "area_percent_of_strongest": null, "kinetic_energy_and_motion": "Te 100%"}, {"frequency_cm-1": 142, "symmetry": "E", "area_percent_of_strongest": null, "kinetic_energy_and_motion": "Cu 81%; stretches Cu–Te"}, {"frequency_cm-1": 154, "symmetry": "B", "area_percent_of_strongest": null, "kinetic_energy_and_motion": "Cu 74%, Te 22%; stretches Cu–Te"}, {"frequency_cm-1": 165, "symmetry": "E", "area_percent_of_strongest": null, "kinetic_energy_and_motion": "Cu 56%, Te 44%; stretches Cu–Te"}, {"frequency_cm-1": 173, "symmetry": "B", "area_percent_of_strongest": null, "kinetic_energy_and_motion": "Cu 53%, Te 41%; stretches Cu–Te"}, {"frequency_cm-1": 175, "symmetry": "E", "area_percent_of_strongest": null, "kinetic_energy_and_motion": "Sn 56%, Te 43%"}, {"frequency_cm-1": 179, "symmetry": "B", "area_percent_of_strongest": null, "kinetic_energy_and_motion": "Sn 48%, Te 46%"}, {"frequency_cm-1": 250, "symmetry": "B", "area_percent_of_strongest": null, "kinetic_energy_and_motion": "Mg 84%"}, {"frequency_cm-1": 262, "symmetry": "E", "area_percent_of_strongest": null, "kinetic_energy_and_motion": "Mg 87%"}], "optical_modes_by_where_symmetry_allows_them": {"Raman": "3A", "Raman and infrared": "6B + 6E"}, "mean_electronic_permittivity": null}, "ground_state": {"method": "r²SCAN+rVV10", "program": "dft", "energy_above_hull_meV_per_atom": 30, "magnetic_order": "none"}, "notes_on_the_results": {"notes": ["In r²SCAN+rVV10 the crystal has almost no gap, so any laser would be in resonance.", "In r²SCAN+rVV10 the least direct gap is only 0.28 eV, under our limit of 0.3 eV, below which the response to a field may not be converged.", "In r²SCAN+rVV10 the least direct gap is only 0.28 eV, under our limit of 0.7 eV, below which a response of third order depends strongly on the gap, and may not be converged. So the lines' areas, the permittivity and any longitudinal frequency are unsettled, and nothing that rests on them counts as a value.", "By the unsettled areas, the line of largest area, at 125 cm⁻¹ and of symmetry A, has an efficiency of 308564 × 10⁻⁹ per cm and steradian, and 56% of the area of all the transverse lines. Together, they have 554473 × 10⁻⁹ per cm and steradian.", "In the vibration at 125 cm⁻¹, with the largest move of an atom taken as 0.1 Å, the first-order changes of length include +0.03 to +0.07 Å for Cu–Te (2.56 to 2.58 Å long), −0.05 Å for Mg–Te (2.77 Å long) and −0.07 Å for Sn–Te (2.80 Å long).", "With a least direct gap of only 0.28 eV in r²SCAN+rVV10, the Raman strengths are rough, and in our test a gap of 1.2 eV gave ZnO the wrong strongest line. They grow fast as a gap narrows, so any error in the gap shows in them, and a laser of 2.33 eV that is near the real gap, or above it, gives other strengths, by resonance.", "Polar modes are given at their transverse frequencies, with only the Raman area that is scattered within about 15 cm⁻¹ of those. Their longitudinal and oblique waves scatter at other frequencies, up to 268 cm⁻¹, and are left out of the lines, the total and the shares."]}, "run_times": {"this_property": ["r²SCAN+rVV10 finite-difference Γ-point phonons with their ground state (8 atoms, 144 k-points): 1.8 min on 16 vCPUs (AMD EPYC).", "r²SCAN+rVV10 finite-difference Γ-point phonons with their ground state (8 atoms, 800 k-points): 14 min on 16 vCPUs (Intel Xeon).", "r²SCAN DFPT permittivity and Born charges with their ground state (8 atoms, 144 k-points, 10×10×10 k-mesh for the density and further k-points of its own for the field's response): 2.4 min on 16 vCPUs (AMD EPYC).", "r²SCAN DFPT Raman tensors and χ⁽²⁾ with their ground state (8 atoms, 4×4×4 k-mesh, 7×7×7 k-mesh for the density and further k-points of its own for the field's response): 54 min on 16 vCPUs (Intel Xeon).", "Together these used 19 vCPU-hours."]}}